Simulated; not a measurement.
{"formula": "BaCu4TiO(PO4)4", "space_group": "P42_12", "property": "dielectric response", "method": {"name": "r²SCAN finite displacements for the vibrations and the Born charges, by forces and Berry phases, and HSE06 perturbation theory for the electronic permittivity, at 0 K, in its magnetic order", "program": "dft", "known_error": "In our tests of this method on magnetic insulators in which HSE06 gave a value, most of them with a U, the electronic permittivity was typically 5% from the measured one (12 crystals, whose mean errors reached 10%), and the static one typically 7% (15, many measured at room temperature, whose mean errors reached 21%)."}, "notes": ["Perturbation theory here doesn't take r²SCAN with spin, so the electronic permittivity is HSE06's, on the same structure.", "The indices and the reflectance, at normal incidence, hold well below the gap and above the vibrations, and the polarisability is by Clausius and Mossotti's relation. A single permittivity is a mean over directions, and the single index and the reflectance follow from the mean electronic permittivity. The principal indices are listed lowest first, and the birefringence is their spread.", "Tensors have x along a and y in the plane of a and b, and a Born tensor is that of the atom at its site's listed position, with a row for each direction of the field. An element's sites are numbered in the structure's order.", "The listed frequencies are harmonic, at Γ and transverse, with each degenerate set given once. Stability away from Γ wasn't calculated.", "The static permittivity is for a cell that keeps its shape, so it leaves out any part from a piezoelectric strain.", "The remaining notes are on the crystal's structure and ground state.", "r²SCAN can choose the wrong magnetic order, or give one to a crystal that really has none."], "caution": "The crystal's structure or ground state is in some doubt; see the notes after the results.", "values": {"static_permittivity": 7.81, "electronic_permittivity": 3.15, "ionic_permittivity": 4.67, "refractive_index": 1.77, "principal_refractive_indices": [1.769, 1.776, 1.776], "birefringence": 0.007, "reflectance_below_the_gap": 0.078, "electronic_polarisability_Å3_per_formula_unit": 32.8, "static_permittivity_tensor": [[8.34, 0, 0], [0, 8.34, 0], [0, 0, 6.76]], "electronic_permittivity_tensor": [[3.15, 0, 0], [0, 3.15, 0], [0, 0, 3.13]], "born_charges_e": [{"site": "Ba", "mean": 2.91, "tensor": [[2.79, -0.16, 0], [-0.16, 2.79, 0], [0, 0, 3.15]]}, {"site": "Cu", "mean": 1.95, "tensor": [[2.71, 0.08, -0.05], [0.06, 1.45, 0.41], [0.01, 0.1, 1.69]]}, {"site": "Ti", "mean": 4.53, "tensor": [[4.57, 0.35, 0], [-0.35, 4.57, 0], [0, 0, 4.44]]}, {"site": "P", "mean": 3.94, "tensor": [[3.92, 0.58, -0.05], [0.68, 3.93, -0.16], [-0.03, 0.27, 3.97]]}, {"site": "O1", "mean": -1.95, "tensor": [[-1.11, -0.01, 0], [0.01, -1.11, 0], [0, 0, -3.65]]}, {"site": "O2", "mean": -2.07, "tensor": [[-2.02, -0.99, 0.94], [-0.94, -2.29, 0.96], [0.83, 0.74, -1.91]]}, {"site": "O3", "mean": -1.77, "tensor": [[-2.73, -0.04, 0.11], [-0.27, -1.27, 0.32], [-0.01, 0.16, -1.31]]}, {"site": "O4", "mean": -1.68, "tensor": [[-1.44, -0.02, -0.58], [-0.02, -1.45, -0.62], [-0.44, -0.57, -2.14]]}, {"site": "O5", "mean": -1.74, "tensor": [[-2.7, -0.01, 0.06], [0.19, -1.24, -0.26], [-0.02, -0.06, -1.28]]}], "infrared_active_frequencies_cm-1": [63, 64, 85, 97, 107, 115, 117, 125, 147, 153, 156, 170, 174, 181, 202, 204, 215, 218, 225, 238, 252, 259, 272, 295, 302, 310, 316, 328, 337, 347, 406, 408, 410, 431, 437, 443, 468, 510, 531, 546, 550, 559, 587, 601, 623, 628, 644, 649, 836, 925, 928, 961, 989, 990, 1024, 1027, 1030, 1048, 1069, 1083, 1158], "permittivity_that_each_adds": [0.27, 0.13, 0.84, 0.04, 0.12, 0.07, 0.05, 0.01, 0.31, 0.0, 0.06, 0.07, 0.0, 0.01, 0.0, 0.02, 0.03, 0.13, 0.04, 0.08, 0.0, 0.07, 0.12, 0.01, 0.01, 0.38, 0.0, 0.02, 0.0, 0.03, 0.04, 0.1, 0.0, 0.06, 0.42, 0.01, 0.01, 0.0, 0.08, 0.0, 0.0, 0.0, 0.08, 0.01, 0.05, 0.02, 0.03, 0.02, 0.19, 0.0, 0.04, 0.03, 0.06, 0.0, 0.01, 0.3, 0.06, 0.05, 0.0, 0.01, 0.03], "other_optical_frequencies_cm-1": [53, 76, 87, 97, 102, 136, 140, 155, 162, 165, 170, 174, 184, 201, 203, 203, 217, 234, 243, 251, 299, 316, 320, 328, 341, 346, 372, 376, 395, 401, 421, 442, 518, 531, 539, 548, 558, 560, 584, 585, 613, 646, 649, 673, 835, 901, 910, 947, 973, 977, 1005, 1016, 1018, 1036, 1086, 1123, 1138], "highest_polar_longitudinal_frequency_cm-1": 1189}, "structure": {"cell": {"a": 9.604, "c": 7.147}, "sites": [["Ba", "2a", 0, 0, 0], ["Cu", "8g", 0.0133, 0.2684, 0.4033], ["Ti", "2c", 0, 0.5, 0.9801], ["P", "8g", 0.1912, 0.7201, 0.7389], ["O", "2c", 0, 0.5, 0.2175], ["O", "8g", 0.1091, 0.6645, 0.9065], ["O", "8g", 0.123, 0.8379, 0.2698], ["O", "8g", 0.1346, 0.6512, 0.5545], ["O", "8g", 0.1543, 0.182, 0.2463]], "relaxed_in": "r²SCAN", "starting_structure": "a measured one from the Crystallography Open Database"}, "ground_state": {"method": "r²SCAN", "program": "dft", "energy_above_hull_meV_per_atom": 0, "magnetic_order": "antiferromagnetic"}, "notes_on_the_results": {"notes": ["Of the 4.67 that the ions add to the mean permittivity, 0.84 comes from the vibration at 85 cm⁻¹ (kinetic energy 36% Ba, 28% Cu and 24% O), 0.42 from that at 437 cm⁻¹ (59% O and 24% Ti) and 0.38 from that at 310 cm⁻¹ (64% O, 20% Cu and 13% P). The lowest vibration that adds 0.1 or more is at 63 cm⁻¹ (30% O, 30% Cu and 29% Ba), and adds 0.27. The polar vibrations' mean frequency, weighted by what each adds and taken over inverse squares, is 129 cm⁻¹.", "The lowest optical vibration's kinetic energy is 57% O, 21% P and 21% Cu, and the highest one's 62% O and 38% P.", "For comparison, the crystal was relaxed again and calculated wholly in PBEsol, with a U of 7 eV on Cu. Its volume there is 0.1% smaller. Its gap on the k-mesh is then 2.09 eV. That gives a mean electronic permittivity of 3.80 and a static one of 9.10, with the lowest vibration at 45 cm⁻¹. That relaxation, and any run in PBEsol with phonons or Berry phases, count in this record's times, but not in its values.", "The remaining notes are on the crystal's structure and ground state.", "Without a U, the gap in r²SCAN of a compound with moments on an open d shell can be several times too narrow."]}, "run_times": {"this_property": ["r²SCAN finite-difference Γ-point phonons with their ground state (54 atoms, 24 k-points, spin-polarised): 40 min on 16 vCPUs (Intel Xeon).", "r²SCAN single point with Berry-phase polarisation, 45 runs (54 atoms, 36 k-points, spin-polarised): 36 s to 2.6 min each on 16 vCPUs, summing to 73 min.", "HSE06 single point (54 atoms, 8 k-points, spin-polarised): 75 s on 16 vCPUs (AMD EPYC).", "HSE06 DFPT permittivity and Born charges with their ground state (54 atoms, 8 k-points, further k-points of its own for the field's response, spin-polarised): 27 min on 32 vCPUs (Intel Xeon).", "PBEsol+U single point, 2 runs (54 atoms, 16 k-points, spin-polarised): 52 to 56 s each on 4 vCPUs (AMD EPYC).", "PBEsol+U single point (54 atoms, 72 k-points, spin-polarised): 69 s on 16 vCPUs (AMD EPYC).", "PBEsol+U search for the lowest filling of the orbitals (54 atoms, 4 k-points, spin-polarised, light settings): 75 s on 4 vCPUs (AMD EPYC).", "PBEsol+U relaxation (54 atoms, 16 k-points, spin-polarised, 7 steps): 46 s on 16 vCPUs (AMD EPYC).", "PBEsol+U single point with band energies, 2 runs (54 atoms, 72 k-points, spin-polarised): 76 s (bands at 29 k-points) and 2.0 min (bands at 41 k-points) on 16 vCPUs (AMD EPYC).", "PBEsol+U DFPT Γ-point phonons, permittivity and Born charges with their ground state (54 atoms, 24 k-points, further k-points of its own for the field's response, spin-polarised): 10 min on 16 vCPUs (AMD EPYC).", "Together these used 50 vCPU-hours."]}}